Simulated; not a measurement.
{"formula": "Hf3N4", "space_group": "I-43d", "property": "relaxed structure and ground state", "method": {"name": "rev-vdW-DF2", "program": "VASP 6.6.1", "in_general": "The crystal is relaxed with density functional theory in VASP, a plane-wave PAW code, using rev-vdW-DF2, a nonlocal van der Waals functional, with spin. DFT starts from a learned potential's guess (PET-MAD or PET-OMat) where that lies near the starting structure, and from the starting structure too where the guess goes far. A few collinear magnetic orders are tried wherever a moment survives, and the relaxation keeps the starting symmetry unless such an order lowers it. All this is at 0 K, for perfectly ordered crystals, without zero-point energy, spin–orbit coupling or a Hubbard U. VASP gives the energies, forces and stresses, and our own optimiser moves the atoms and the cell, with the stress corrected for the finite cutoff."}, "structure": {"cell": {"a": 6.687}, "sites": [["Hf", "12a", 0.375, 0, 0.25], ["N", "16c", 0.0691, 0.0691, 0.0691]], "relaxed_in": "rev-vdW-DF2", "starting_structure": "a measured one from the Crystallography Open Database", "before_relaxation": {"space_group": "I-43d", "cell": {"a": 6.701}, "sites": [["Hf", "12a", 0.375, 0, 0.25], ["N", "16c", 0.063, 0.063, 0.063]]}}, "values": {"volume_Å3_per_atom": 10.68, "density_g_per_cm3": 13.14, "formation_energy_eV_per_atom": -1.758, "band_gap_eV": 1.07, "least_direct_gap_eV": 1.07, "magnetic_order": "none"}, "measured": ["Measured at an unlisted temperature: a = 6.701 Å (Zerr et al., Nature Materials, 2003; COD 1533300). That crystal was made under high pressure. The relaxed volume is 0.6% smaller. In the measured cell, the relaxed fractional coordinates put every atom within 0.08 Å of its measured place."], "notes_on_the_results": {"notes": ["Relaxed Hf₃N₄: space group I-43d, 14 atoms in the primitive cell, 10.68 Å³ per atom, 13.14 g/cm³", "Neighbours: Hf has 8 N (4 at 2.22 and 4 at 2.42 Å) and 12 Hf (8 at 3.13 and 4 at 3.74 Å). N has 6 Hf (3 at 2.22 and 3 at 2.42 Å).", "Formation energy: −1.758 eV per atom, from hcp Hf (space group P6_3/mmc) and N₂ molecules.", "Magnetism: no moments survive from a start with parallel spins.", "Band gap (rev-vdW-DF2): 1.07 eV, direct, at Γ."]}, "run_times": {"this_calculation": ["VASP, rev-vdW-DF2 single point, 2 runs (14 atoms): 32 s (5×5×5 k-mesh) and 62 s (32 k-points, spin-polarised, light settings) on 16 vCPUs.", "The learned potential PET-OMat, finite-difference Hessian to precondition DFT's relaxation (14 atoms): 9 s on 4 vCPUs (AMD EPYC).", "VASP, rev-vdW-DF2 relaxation (14 atoms, 32 k-points, 4 steps): 2.2 min on 16 vCPUs (Intel Xeon).", "VASP, rev-vdW-DF2 single point with band energies (14 atoms, 4×4×4 k-mesh, bands at 34 k-points): 2.5 min on 16 vCPUs (Intel Xeon).", "Together these used 1.7 vCPU-hours."]}}